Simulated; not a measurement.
{"formula": "K2TlSnBr6", "space_group": "P2_1/c", "property": "magnetic ground state among collinear orders", "method": {"name": "r²SCAN+rVV10", "program": "dft", "known_error": "On oxides and halides that come out as metals without a U in our tests, it told rightly whether a magnet has a net moment or is an antiferromagnet in 25 of 44, and gave moments to 32 of 38 that have no magnetic order. Its competing phases and elements may have used any of our builds. Put on one zero, their energies agreed within 0.13 meV per atom in nine of ten, but about one magnetic run in fifty ended in another state."}, "notes": ["The moments are spins alone, and a site's is that within a sphere whose radius is about 0.4 of its atom's shortest bond.", "A label such as Br1 counts that element's sites, in the structure's order.", "The values with spin–orbit coupling rest on a further run, with no atom moved and the spins started along c. All the others leave it out.", "Without a U, r²SCAN+rVV10 can turn an insulating oxide or halide with moments into a metal.", "r²SCAN+rVV10 can give a metal moments that are too large, or that the real one lacks, and can choose the wrong order."], "caution": "Some of these results are doubtful; see the notes after them.", "structure": {"cell": {"a": 7.466, "b": 8.349, "c": 13.527, "beta": 125.52}, "sites": [["K", "4e", 0.2918, 0.0978, 0.7486], ["Tl", "2a", 0, 0, 0], ["Sn", "2d", 0.5, 0, 0.5], ["Br", "4e", 0.1279, 0.0477, 0.2657], ["Br", "4e", 0.2505, 0.6681, 0.0574], ["Br", "4e", 0.4134, 0.2102, 0.0685]], "relaxed_in": "r²SCAN+rVV10", "starting_structure": "a calculated one from the Alexandria database"}, "values": {"magnetic_order": "antiferromagnetic", "kind_of_order_is_decided_in_this_method": true, "net_moment_μB_per_formula_unit": 0.0, "site_moments_μB": {"Sn": [0.18, -0.18], "Br1": [0.06, -0.06], "Br2": [0.06, -0.06], "Br3": [0.05, -0.05]}, "with_spin_orbit": {"sizes_of_spin_moments_μB": {"Sn": 0.16}}, "without_it_on_the_same_k_points": {"sizes_of_spin_moments_μB": {"Sn": 0.17}}, "list_of_orders": [{"order": "the ground state's order (spins opposed in all of the Sn–Sn pairs at 7.47 Å and none at 7.76 Å)", "energy_meV_per_magnetic_atom": -13.0}, {"order": "spins opposed in none of the Sn–Sn pairs at 7.47 Å and all at 7.76 Å", "energy_meV_per_magnetic_atom": -11.8}, {"order": "spins opposed in all of the Sn–Sn pairs at 7.47 Å and all at 7.76 Å", "energy_meV_per_magnetic_atom": -8.4}, {"order": "spins opposed in all of the Sn–Sn pairs at 7.47 Å and half at 7.76 Å", "energy_meV_per_magnetic_atom": -5.1}, {"order": "parallel spins", "energy_meV_per_magnetic_atom": 0}]}, "ground_state": {"method": "r²SCAN+rVV10", "program": "dft", "energy_above_hull_meV_per_atom": 57}, "notes_on_the_results": {"notes": ["By their coarse meshes of k-points, the list's energies can be several meV off.", "Spins are opposed in all of the Sn–Sn pairs at 7.47 Å and in none at 7.76 Å. The spins form alternating (1 0 −2) layers, 6.3 Å apart.", "This is the lowest state found from seven collinear starts. The list's distances and energies, per Sn, are from rougher runs with fewer k-points, on the structure relaxed from parallel spins. With the full k-points, and relaxed only where that promised a gain, this state lies 12.5 meV per Sn below parallel spins. Relaxing this order promised next to no gain, so its structure is the one to which the parallel start relaxed. The list leaves out further states, from −4.3 up."]}}